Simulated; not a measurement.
{"formula": "Ca6Si5N2", "space_group": "Pmmn", "property": "electric field gradients and quadrupole couplings", "method": {"name": "r²SCAN", "program": "dft", "known_error": "In our tests on 74 crystals, 83 quadrupole couplings of various elements lay typically 10% from the measured ones, and within 25% four times in five, though small ones can be far off."}, "notes": ["The gradients are for atoms at rest. Vzz is the tensor's principal value of largest size. A coupling is the size of eQVzz/h, for the isotope's tabulated quadrupole moment Q (Stone, IAEA, INDC(NDS)-0833, 2021). A site's number counts its element's sites in the structure's order."], "caution": "Some of these results are doubtful; see the notes after them.", "structure": {"origin_choice": 2, "cell": {"a": 3.789, "b": 16.912, "c": 8.529}, "sites": [["Ca", "2a", 0.25, 0.25, 0.2459], ["Ca", "2b", 0.25, 0.75, 0.1546], ["Ca", "4e", 0.25, 0.0655, 0.8855], ["Ca", "4e", 0.25, 0.6105, 0.4611], ["Si", "2a", 0.25, 0.25, 0.5884], ["Si", "4e", 0.25, 0.0564, 0.2616], ["Si", "4e", 0.25, 0.619, 0.8553], ["N", "4e", 0.25, 0.1666, 0.7074]], "relaxed_in": "r²SCAN", "starting_structure": "a guess, made by putting other elements into a known structure and scaling its cell"}, "values": {"sites": {"Ca1": {"Vzz_1e21_V_per_m2": 1.56, "asymmetry": 0.29, "isotope": "43Ca", "quadrupole_coupling_size_MHz": 1.54, "highest_NQR_line_MHz": 0.328}, "Ca2": {"Vzz_1e21_V_per_m2": 1.37, "asymmetry": 0.0, "isotope": "43Ca", "quadrupole_coupling_size_MHz": 1.35, "highest_NQR_line_MHz": 0.289}, "Ca3": {"Vzz_1e21_V_per_m2": -3.0, "asymmetry": 0.7, "isotope": "43Ca", "quadrupole_coupling_size_MHz": 2.96, "highest_NQR_line_MHz": 0.602}, "Ca4": {"Vzz_1e21_V_per_m2": 2.38, "asymmetry": 0.44, "isotope": "43Ca", "quadrupole_coupling_size_MHz": 2.35, "highest_NQR_line_MHz": 0.493}, "Si1": {"Vzz_1e21_V_per_m2": 6.1, "asymmetry": 0.64}, "Si2": {"Vzz_1e21_V_per_m2": -2.14, "asymmetry": 0.99}, "Si3": {"Vzz_1e21_V_per_m2": -2.39, "asymmetry": 0.51}, "N": {"Vzz_1e21_V_per_m2": 1.52, "asymmetry": 0.88, "Vzz_axis": "along a", "isotope": "14N", "quadrupole_coupling_size_MHz": 0.753, "highest_NQR_line_MHz": 0.73}}}, "ground_state": {"method": "r²SCAN", "program": "dft", "energy_above_hull_meV_per_atom": 44, "magnetic_order": "none"}, "notes_on_the_results": {"notes": ["By Löwdin's projections, N's p orbital along the axis of Vzz holds 1.44 electrons, and the two across it 1.47 each on average. These counts move charge from anions to cations, so they compare only between sites with like neighbours, and to about 0.03 electron. In our tests an imbalance of under 0.2 electron followed the gradient poorly.", "At Ca1, Ca2, Ca3, Ca4, Si1, Si2 and Si3, a coarser mesh of k-points may change the gradient by up to a quarter, or by 0.04 × 10²¹ V/m² where it is small.", "Where the asymmetry is near 1, Vzz's sign and axis say little."]}, "run_times": {"this_property": ["r²SCAN single point with electric field gradients, 2 runs (26 atoms): 12 s (96 k-points) and 28 s (168 k-points) on 16 vCPUs (Intel Xeon).", "r²SCAN single point (26 atoms, 144 k-points): 29 s on 16 vCPUs (Intel Xeon).", "Together these used 18 vCPU-minutes."]}}